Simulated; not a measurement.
{"formula": "C13H10O5", "space_group": "P-1", "property": "Bader charges", "method": {"name": "r²SCAN+rVV10, with Bader's analysis of the density", "program": "our DFT code", "known_error": "In our tests on over 100 crystals, our DFT code's and VASP's mean charges of an element differed by 0.01 e in the median, and by about 0.3 e at most, in perchlorates, where our DFT code's match a calculation with all the electrons."}, "notes": ["Sites are numbered by element in the order of the structure's list, and are given only where an element's atoms differ by 0.05 e or more.", "A Bader charge is not an oxidation state: in a salt it's usually smaller, and in an alloy it also counts how the atoms share the space.", "Our own script averages the atoms' charges, and gives any maximum of the density on a bond between two like atoms of a non-metal or metalloid to those atoms.", "The remaining notes are on the crystal's structure and ground state.", "In a crystal of molecules, the gap in r²SCAN+rVV10 was typically 35 to 45% narrower than by G₀W₀ in our tests."], "structure": {"cell": {"a": 6.889, "b": 8.534, "c": 9.505, "alpha": 83.28, "beta": 88.21, "gamma": 74.8}, "sites": [["C", "2i", 0.0143, 0.3482, 0.2837], ["C", "2i", 0.0382, 0.2538, 0.4155], ["C", "2i", 0.0904, 0.702, 0.4722], ["C", "2i", 0.1431, 0.5117, 0.7409], ["C", "2i", 0.1811, 0.281, 0.1891], ["C", "2i", 0.2154, 0.1145, 0.4137], ["C", "2i", 0.2425, 0.5583, 0.4947], ["C", "2i", 0.2341, 0.7015, 0.0533], ["C", "2i", 0.2693, 0.4653, 0.6277], ["C", "2i", 0.2906, 0.918, 0.1627], ["C", "2i", 0.3401, 0.1482, 0.2808], ["C", "2i", 0.3673, 0.0442, 0.8226], ["C", "2i", 0.4368, 0.0017, 0.2071], ["H", "2i", 0.0677, 0.7765, 0.3706], ["H", "2i", 0.1634, 0.4404, 0.844], ["H", "2i", 0.1456, 0.6571, 0.1385], ["H", "2i", 0.1335, 0.7888, 0.9777], ["H", "2i", 0.2644, 0.9781, 0.7914], ["H", "2i", 0.3267, 0.6002, 0.0025], ["H", "2i", 0.341, 0.5143, 0.4086], ["H", "2i", 0.3078, 0.148, 0.8813], ["H", "2i", 0.3892, 0.3534, 0.6417], ["H", "2i", 0.4319, 0.8409, 0.6079], ["O", "2i", 0.1093, 0.9749, 0.1745], ["O", "2i", 0.2012, 0.3248, 0.0651], ["O", "2i", 0.2616, -0.0023, 0.5037], ["O", "2i", 0.3732, 0.778, 0.1102], ["O", "2i", 0.4765, 0.233, 0.3221]], "relaxed_in": "r²SCAN+rVV10", "starting_structure": "a measured one from the Crystallography Open Database"}, "values": {"mean_charges_e": {"C": 0.34, "H": 0.15, "O": -1.18}, "charges_of_unlike_sites_e": {"C1": -0.05, "C2": -0.03, "C3": 0.0, "C4": -0.02, "C5": 1.08, "C6": 1.04, "C7": -0.03, "C8": 0.42, "C9": -0.02, "C10": 1.62, "C11": 0.53, "C12": -0.04, "C13": -0.04, "H1": 0.1, "H2": 0.13, "H3": 0.05, "H4": 0.08, "H5": 0.12, "H6": 0.07, "H7": 0.09, "H8": 0.11, "H9": 0.07, "H10": 0.63, "O1": -1.22, "O2": -1.19, "O3": -1.21, "O4": -1.15, "O5": -1.14}, "mean_basin_volumes_Å3": {"C": 9.3, "H": 5.9, "O": 17.1}}, "ground_state": {"method": "r²SCAN+rVV10", "program": "our DFT code", "energy_above_hull_meV_per_atom": 281, "magnetic_order": "none"}, "notes_on_the_results": {"notes": ["The remaining notes are on the crystal's structure and ground state.", "Its volume ends 7% smaller than in the measured structure from which it began. The calculation leaves out thermal and zero-point expansion."]}, "run_times": {"this_property": ["Our DFT code, r²SCAN+rVV10 single point with Bader charges (56 atoms, 72 k-points): 49 s on 16 vCPUs (Intel Xeon)."]}}